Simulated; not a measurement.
{"formula": "Na2S", "space_group": "Fm-3m", "property": "a first look at the mean thermal expansion and, from orthorhombic up, each axis's", "method": {"name": "quasi-harmonic phonons in a learned potential, starting from the crystal as relaxed in r²SCAN", "program": "the learned potential PET-OMAD", "settings": {"potential": "PET-OMAD"}, "run_in": "PET-OMAD", "by_quantity": ["bulk modulus: PET-OMAD, Reuss's bound at 300 K, on a structure that the potential relaxed and DFT didn't", "Grüneisen parameter, linear thermal expansion: PET-OMAD, quasi-harmonic to first order, on a structure that the potential relaxed and DFT didn't, at 300 K", "heat capacity: PET-OMAD, quasi-harmonic to first order, at constant pressure, on a structure that the potential relaxed and DFT didn't, at 300 K"], "in_general": "The potential, not DFT, relaxes the crystal, whose phonons are calculated with it pulled and pushed. Grüneisen's relation gives the expansion, at the volume of 0 K. A potential's phonons can change erratically with strain. Which axis expands most is often wrong. The potential gives the forces and stresses. Our own scripts relax the crystal and take its compliance and force constants by finite differences, phonopy interpolates those, and the scripts sum over the modes.", "caveats": ["This first-order formula was chosen here over the full quasi-harmonic one because it matched measured expansions better, and this crystal may have been among those compared."]}, "structure": {"cell": {"a": 6.511}, "sites": [["Na", "8c", 0.25, 0.25, 0.25], ["S", "4a", 0, 0, 0]], "relaxed_in": "r²SCAN", "starting_structure": "a measured one from the Crystallography Open Database"}, "values": {"mean_linear_thermal_expansion_at_300_K_by_a_learned_potential_in_10⁻⁶/K": 26.1, "mean_linear_thermal_expansion_from_300_to_1000_K_by_a_learned_potential_in_10⁻⁶/K": null, "mean_Grüneisen_parameter_at_300_K_by_a_learned_potential": 1.31, "thermal_pressure_coefficient_at_300_K_by_a_learned_potential_in_MPa/K": 2.22, "Reuss_bulk_modulus_at_300_K_by_a_learned_potential_in_GPa": "26.7 (and 29.4 at 0 K without vibrations)", "heat_capacity_at_constant_pressure_at_300_K_by_a_learned_potential_in_J/(K·mol_of_atoms)": 24.3, "thermal_expansion_along_a_at_300_K_by_a_learned_potential_in_10⁻⁶/K": 26.1, "thermal_expansion_along_b_at_300_K_by_a_learned_potential_in_10⁻⁶/K": 26.1, "thermal_expansion_along_c_at_300_K_by_a_learned_potential_in_10⁻⁶/K": 26.1}, "notes_on_the_results": {"notes": ["Thermal expansion, quasi-harmonic to first order, in the learned potential PET-OMAD, which learned PBEsol. The potential itself relaxed the crystal, to 23.00 Å³ per atom, and every value here is for that structure, which DFT didn't relax. The phonons are on a dense mesh, with the crystal pulled and pushed a little. It leaves out electrons, spins, defects, melting and other changes of phase, and any anharmonicity beyond the modes' shift with strain.", "At 300 K the mean linear coefficient is 26.1 × 10⁻⁶/K. The mean coefficient is 16.8 at 100 K, 24.2 at 200 K, 26.8 at 400 K, 27.1 at 500 K and 27.4 at 700 K. By 1000 K its mean length has changed by over 1.7%, beyond which this first-order theory isn't trusted. At face value, and if the crystal stays solid, it gives an average of 27.2 from 300 to 1000 K, which isn't counted as a result. The modes and the stiffness are kept as at 0 K, so a real crystal's coefficient usually rises further when hot.", "At 300 K the coefficient is the mean Grüneisen parameter, 1.31, times the heat capacity, 1.69 J/(K cm³), over three times the bulk modulus, 28.4 GPa by Reuss's bound, all at the volume that zero-point motion gives at 0 K. The first two multiply to the thermal pressure coefficient, by which the pressure rises at fixed volume: 2.22 MPa/K.", "The lowest third of the modes, at 106 cm⁻¹ on average and with 73% of their kinetic energy on Na, have a Grüneisen parameter of 1.00, and add 6.9 × 10⁻⁶/K to the mean coefficient. For the middle third (168 cm⁻¹, 72% on Na) those are 1.18 and 7.8, and for the highest (216 cm⁻¹, 55% on Na) 1.78 and 11.4.", "Zero-point motion changes the static crystal's volume by +1.04%, and warming to 300 K by a further +1.62%. That takes the bulk modulus from the static crystal's 29.4 GPa to 26.7. The heat capacity at 300 K is 23.6 J/(K·mol of atoms) at constant volume, and 24.3 at constant pressure."]}, "run_times": {"this_calculation": ["The learned potential PET-OMAD, relaxation (3 atoms): 13 s on 4 vCPUs (AMD EPYC).", "The learned potential PET-OMAD, relaxation, and quasi-harmonic phonons in supercells (3-atom unit cell): 29 s on 4 vCPUs (AMD EPYC).", "Together these used 2.8 vCPU-minutes."]}}